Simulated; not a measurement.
{"formula": "CsRuIO6", "space_group": "P312", "property": "refractive index and optical absorption", "method": {"name": "r²SCAN by independent particles, moved to HSE06's gap, without excitons, local fields, phonons or spin–orbit coupling", "program": "dft", "known_error": "We have no test on magnets, and in our tests on 54 other crystals with direct gaps over 1.2 eV, it missed the refractive index measured below the gap by 3% on average."}, "notes": ["Spin–orbit coupling, which is left out, may change the gap and this spectrum.", "The onsets share the error of HSE06's gap. In our one test on a magnet of a 4d or 5d metal HSE06's gap was about 2 eV wider than the measured one, and in 44 magnetic insulators of 3d metals it missed by 0.7 eV on average.", "Coordinates of k are in the reciprocal axes of the conventional cell.", "The remaining notes are on the crystal's structure and ground state.", "The magnetic orders were compared without spin–orbit coupling, which is strong on Ru, and can change which is lowest.", "r²SCAN can choose the wrong magnetic order, or give one to a crystal that really has none."], "caution": "Some of these results are doubtful; see the notes after them.", "values": {"refractive_index_at_long_wavelengths": 2.08, "electronic_permittivity": 4.35, "refractive_index_at_589_nm": 2.72, "refractive_index_at_589_nm_by_polarisation": {"across c": 3.1, "along c": 1.88}, "birefringence_at_long_wavelengths": 0.363, "birefringence_at_589_nm": 1.217, "abbe_number": null, "onset_of_direct_absorption_at_1_per_μm_eV": 2.04, "onset_above_band_gap_eV": 0.07, "onset_of_direct_absorption_at_10_per_μm_eV": 2.05, "efficiency_of_an_ideal_solar_cell_0.5_μm_thick_by_direct_absorption_percent": 20.1}, "structure": {"cell": {"a": 5.222, "c": 6.793}, "sites": [["Cs", "1a", 0, 0, 0], ["Ru", "1d", "1/3", "2/3", 0.5], ["I", "1f", "2/3", "1/3", 0.5], ["O", "6l", 0.3924, 0.0091, 0.6613]], "relaxed_in": "r²SCAN", "starting_structure": "a calculated one from the Alexandria database"}, "ground_state": {"method": "r²SCAN", "program": "dft", "energy_above_hull_meV_per_atom": 35, "magnetic_order": "ferromagnetic", "kind_of_order_is_decided_in_this_method": false}, "notes_on_the_results": {"notes": ["Every transition is moved up by 1.37 eV, which makes the least direct gap 2.04 eV, as in HSE06. The band gap in HSE06 is 1.97 eV, and without phonons nothing is absorbed between the two.", "The transition across r²SCAN's least direct gap, at a point near k = (0.66, −0.33, 0.23), is weak: its Kane energy 2|p|²/m is 0.26 eV, as a mean over polarisations (0.38 across c and 0.00 along c). No transition at that point up to 3.0 eV higher has a mean Kane energy of 1 eV. But absorption is strong just above that gap, so the transition across the least direct gap doesn't describe the edge.", "Some polarisation reaches 1 per μm at 2.04 eV, but from 3.25 to 3.46 eV none does, and only at 4.28 eV do they all. By axis, it is first reached at 2.04 eV across c and 4.28 eV along c. In between, the strongest absorption falls back to 0.00 per μm, at 3.36 eV.", "Up to 9 eV, the mean ε₂, smoothed by 0.1 eV, has 6 peaks, of which the lowest in energy and the most prominent are 3.8 at 2.2 eV, 3.0 at 4.6 eV, 2.9 at 5.2 eV and 4.5 at 7.0 eV.", "Light of 589 nm lies above the direct gap, so the index there is the real part of a complex one, which we haven't tested and which can change fast with the wavelength. The mean index doesn't rise from 656 nm to 486, where it is 2.46 and 1.78, so it has no Abbe number.", "Sunlight (AM1.5G) offers 15.2 mA/cm² above the band gap of 1.97 eV, of which a film 500 nm thick on a mirror, with no reflection at its front, absorbs 13.1 by direct transitions. With only the radiative loss of a perfect absorber with that gap, a film's efficiency would be 20.1%. That is as uncertain as the absorption near the edge.", "The shift exceeds the gap that it corrects, so the strength of the absorption near the edge is uncertain. Where that absorption is strong, the index is uncertain too, even at long wavelengths. In a magnet one shift for all transitions is crude, and those within an ion's own shell, which colour many such crystals, are missing. If p, d or f levels of I form a band edge, spin–orbit coupling mixes them, which can brighten a weak or forbidden transition, though not one that parity forbids, and can shrink the spread between polarisations.", "A weaker band lies below the main absorption, and the onset at 1 per μm may be either's.", "The remaining notes are on the crystal's structure and ground state.", "The magnetic order is undecided, since the lowest states are too close to rank with confidence.", "Without a U, the gap in r²SCAN of a compound with moments on an open d shell can be several times too narrow."]}, "run_times": {"this_property": ["HSE06 single point with band energies (9 atoms, 48 k-points, bands at 5 k-points, spin-polarised): 29 s on 16 vCPUs (Intel Xeon).", "r²SCAN single point with independent-particle optics (9 atoms, 294 k-points, 78 bands, k·p interpolation between the k-points, spin-polarised): 95 s on 4 vCPUs (Intel Xeon).", "r²SCAN single point with independent-particle optics (9 atoms, 294 k-points, 1 k-point for the optics, 18 empty bands, spin-polarised): 75 s on 4 vCPUs (Intel Xeon).", "Together these used 19 vCPU-minutes."]}}